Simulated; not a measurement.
{"formula": "Ag2S", "space_group": "Cmcm", "property": "point defect", "of": {"defect": "Ag vacancy", "site": ["Ag", "4c", 0, 0.3872, 0.25]}, "method": {"name": "r²SCAN supercell at one k-point, searched from several starting structures in PBEsol, corrected for its size, and set against HSE06's band edges", "program": "VASP 6.6.1, with our DFT code for the band edges and the permittivity, and pydefect 0.10.1 for the correction"}, "notes": ["Charges from +1 to −1 were calculated, in a supercell of 48 atoms whose images lie 10.1 Å apart. There, at one mean-value k-point, away from Γ, VASP relaxed nine defect structures with PBEsol, and then, with r²SCAN, the best at each charge that the defect held. A relaxation stops, often at its first step in the second functional, once it is predicted to gain under 4 meV more in the first or 8 meV in the second, and that gain is counted. One that runs out of steps may have up to 50 meV left. The size correction (after Kumagai and Oba) uses a static permittivity of 11.6 to 12.5 by axis. Of two sites it is on the one that is lowest at a charge of −1, by 0.16 eV in PBEsol. Its other charges were started only there, and on another site its levels may differ.", "The remaining notes are on the crystal's structure and ground state.", "r²SCAN puts Cu's and Ag's filled d levels too high, so such a compound's gap is typically 0.6 to 1.1 eV too narrow, and can close."], "caution": "Some of these results are doubtful; see the notes after them.", "structure": {"cell": {"a": 4.759, "b": 6.964, "c": 7.379}, "sites": [["Ag", "4a", 0, 0, 0], ["Ag", "4c", 0, 0.3872, 0.25], ["S", "4c", 0, 0.7751, 0.25]], "relaxed_in": "r²SCAN", "starting_structure": "a measured one from the Crystallography Open Database"}, "values": {"stable_charges": null, "transition_levels": null, "formation_energy_with_fermi_level_at_valence_band_top_eV": null, "formation_energy_with_fermi_level_in_mid_gap_eV": null}, "ground_state": {"method": "r²SCAN", "program": "our DFT code", "energy_above_hull_meV_per_atom": 0, "magnetic_order": "none"}, "notes_on_the_results": {"notes": ["The band edges are HSE06's, by our DFT code, 2.1 eV apart. Aligned by the mean electrostatic potential, HSE06's valence-band top lies 0.48 eV below r²SCAN's, and its conduction-band bottom 0.13 eV above r²SCAN's, whose gap is 1.48 eV with the supercell's settings. Unless it is said below, a deep level stays put while those edges move, so its depth changes by that edge's shift.", "The defect's levels aren't settled, since at a charge of +1 the whole cell rearranged. Started from the same rearrangement, the perfect supercell gains nothing that matters in PBEsol, so the rearrangement is the defect's own, and reaches too far for this cell.", "The study goes on without counting those runs of the defect, so none of the numbers below is settled. That leaves no calculated state at a charge of +1, though one there may be stable. It may lie far lower, so any formation energy below may be far too high, and any charge beyond those that were calculated is a guess. As the Fermi level rises through the gap, the defect's charge goes from 0 to −1. (0/−1) is shallow: no deeper state of its hole was found, and a hydrogen-like model with a calculated band mass of 0.56 free-electron masses binds it by roughly 0.053 eV.", "At a charge of −1, its 3 nearest S (at first 2.50 to 2.70 Å away) move by under 0.05 Å on average.", "Formation energy, not settled: 0.30 eV with the Fermi level in mid-gap (1.30 eV at the valence-band top and −0.74 eV at the conduction-band bottom), under the conditions of growth that favour the defect most, with a chemical potential, counted from the element at 0 K, of −0.17 eV for Ag, in equilibrium with solid AgS₂ (structure by analogy). Under the conditions that favour it least, it costs 0.17 eV more. Where the energy is below zero, the defect would form until it had moved the Fermi level.", "At a charge of +1 at least one starting structure didn't settle, or rearranged the whole cell, and is left out.", "These further numbers aren't settled. A state at a charge of +1 isn't counted, since the whole cell rearranged. If it is counted, then by r²SCAN's own states, at +1 and −1, (+1/−1) lies 0.24 eV above the valence-band top.", "The remaining notes are on the crystal's structure and ground state.", "Its volume ends 8% larger than in the measured structure from which it began, which is beyond the usual error.", "The crystal's relaxation began in space group P2_1/c with 12 atoms in the primitive cell, and ended within 0.03 Å of the higher symmetry of space group Cmcm.", "Only estimates put some other structures of this formula higher, so one may still be lower. They rest partly on a stored DFT result in our DFT code's r²SCAN+rVV10, shifted by a fit to the scale of our DFT code's r²SCAN, and partly on a structure that a learned potential relaxed, and DFT didn't."], "on_the_method": {"known_error": "This sort of defect wasn't checked systematically, but donors' levels deeper than 0.1 eV were 0.4 eV from measured ones on average, and anion vacancies' 0.6 eV; formation energies were 0.5 eV off for Schottky and Frenkel pairs, nearly all in halides, and a like calculation of neutral oxygen vacancies was 0.8 eV off."}}, "run_times": {"this_property": ["Our DFT code, r²SCAN single point (6 atoms, 96 k-points): 7 s on 4 vCPUs (AMD EPYC).", "Our DFT code, HSE06 single point with band energies (6 atoms, 144 k-points, bands at 5 k-points): 69 s on 16 vCPUs (AMD EPYC).", "Our DFT code, r²SCAN single point with band energies (6 atoms, 144 k-points, bands at 4 k-points): 7 s on 4 vCPUs (AMD EPYC).", "Our DFT code, r²SCAN DFPT Γ-point phonons, permittivity and Born charges with their ground state (6 atoms, 144 k-points, 600-point k-mesh for the density and further k-points of its own for the field's response): 37 s on 16 vCPUs (AMD EPYC).", "pydefect, finite-size charge corrections, 9 runs: 2 to 3 s each on 4 vCPUs (AMD EPYC), summing to 20 s.", "Its runs, timed or not, include those on the perfect crystal, and any on an element, but not those behind its hull of competing phases."]}}